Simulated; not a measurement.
{"formula": "Cs3Cu3P2", "space_group": "R-3m", "property": "band gap", "method": {"name": "HSE06, without phonons or spin–orbit coupling, but for the values that name the coupling", "program": "dft", "known_error": "In our tests on 80 compounds of Cu or Ag, HSE06 missed the measured gap by 0.35 eV on average, and was usually too narrow."}, "notes": ["Coordinates of k are in the reciprocal axes of the conventional cell."], "structure": {"cell": {"a": 6.149, "c": 20.459}, "sites": [["Cs", "3a", 0, 0, 0], ["Cs", "6c", 0, 0, 0.4082], ["Cu", "9d", 0.5, 0, 0.5], ["P", "6c", 0, 0, 0.2322]], "relaxed_in": "r²SCAN+rVV10", "starting_structure": "a calculated one, made by putting other elements into a structure from the Materials Project or the Crystallography Open Database and relaxing it with the learned potential PET-OMat"}, "values": {"band_gap_eV": 1.87, "gap_type": "indirect", "valence_top_at": "zone-boundary point k = (0, 0.5, 1)", "conduction_bottom_at": "zone-boundary point k = (0, 0, 1.5)", "least_direct_gap_eV": 2.04, "least_direct_gap_at": "zone-boundary point k = (0, 0.5, 1)", "band_gap_with_spin_orbit_eV": 1.87}, "ground_state": {"method": "r²SCAN+rVV10", "program": "dft", "energy_above_hull_meV_per_atom": 0, "band_gap_eV": 1.26, "magnetic_order": "none"}, "notes_on_the_results": {"notes": ["Spin–orbit coupling doesn't change the gap in r²SCAN on this structure, and so is taken not to change HSE06's."]}, "run_times": {"this_property": ["HSE06 single point with band energies (8 atoms, 108 k-points, bands at 4 k-points): 19 s on 16 vCPUs (AMD EPYC).", "r²SCAN single point, 2 runs (8 atoms): 5 s (50 k-points) and 10 s (196 k-points) on 4 vCPUs (Intel Xeon).", "r²SCAN single point with band energies, 2 runs (8 atoms, 50 k-points): 9 s (bands at 34 k-points) and 13 s (bands at 49 k-points) on 4 vCPUs (Intel Xeon).", "r²SCAN+SOC single point with band energies (8 atoms, 50 k-points, with a search for the band edges over many further k-points): 17 s on 16 vCPUs (Intel Xeon).", "Together these used 12 vCPU-minutes.", "Of these, the runs added for a study of the band edges with spin–orbit coupling (methods run: r²SCAN, r²SCAN+SOC) used 7.0 vCPU-minutes.", "A calculation may also rest on runs that weren't added for it."]}}